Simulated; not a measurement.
{"formula": "La2MnPd3P4", "space_group": "P-4m2", "property": "Bader charges", "method": {"name": "r²SCAN, with Bader's analysis of the density", "program": "our DFT code", "known_error": "In our tests on over 100 crystals, our DFT code's and VASP's mean charges of an element differed by 0.01 e in the median, and by about 0.3 e at most, in perchlorates, where our DFT code's match a calculation with all the electrons."}, "notes": ["Sites are numbered by element in the order of the structure's list, and are given only where an element's atoms differ by 0.05 e or more.", "A Bader charge is not an oxidation state: in a salt it's usually smaller, and in an alloy it also counts how the atoms share the space.", "Our own script averages the atoms' charges, and gives any maximum of the density on a bond between two like atoms of a non-metal or metalloid to those atoms.", "Electrons between the atoms, as in an electride, count as an atom's unless the density has a maximum there.", "The remaining notes are on the crystal's structure and ground state.", "r²SCAN can give a metal moments that are too large, or that the real one lacks, and can choose the wrong order."], "structure": {"cell": {"a": 4.318, "c": 9.731}, "sites": [["La", "2g", 0, 0.5, 0.2608], ["Mn", "1a", 0, 0, 0], ["Pd", "1b", 0.5, 0.5, 0], ["Pd", "2g", 0, 0.5, 0.6112], ["P", "1c", 0.5, 0.5, 0.5], ["P", "1d", 0, 0, 0.5], ["P", "2g", 0, 0.5, 0.8664]], "relaxed_in": "r²SCAN", "starting_structure": "a calculated one from the Alexandria database"}, "values": {"mean_charges_e": {"La": 1.64, "Mn": 0.79, "Pd": -0.39, "P": -0.73}, "charges_of_unlike_sites_e": {"Pd1": -0.42, "Pd2": -0.37, "P1": -0.42, "P2": -0.42, "P3": -1.03}, "mean_basin_volumes_Å3": {"La": 20.8, "Mn": 12.8, "Pd": 17.6, "P": 18.6}}, "ground_state": {"method": "r²SCAN", "program": "our DFT code", "energy_above_hull_meV_per_atom": 52, "magnetic_order": "antiferromagnetic"}, "run_times": {"this_property": ["Our DFT code, r²SCAN single point with Bader charges (20 atoms, 243 k-points, spin-polarised): 78 s on 16 vCPUs (Intel Xeon)."]}}